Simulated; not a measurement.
{"formula": "Pr3Zn11", "space_group": "Immm", "property": "electron–phonon coupling and superconductivity", "method": {"name": "Harmonic phonons and their coupling to the electrons by linear response in r²SCAN, without spin–orbit coupling, and then the isotropic Eliashberg equations, with an assumed μ* of 0.13, the conventional value (arXiv:cond-mat/9604124), which we take at the phonons' root mean square energy", "program": "our DFT code", "known_error": "In our tests on 39 superconductors it gave 0.3 to 5.5 times the measured transition temperature, and typically 1.3 times, on 20 its λ was typically 1.5 times the value inferred from experiment, and a few metals that hardly superconduct, or don't, got transitions of up to 12 K, but no crystal in those tests has 4f moments."}, "notes": ["The mesh of phonons stands for a supercell 13 Å wide. The electrons' smearing of 0.4 eV, with which the phonons were calculated, can hide a weak charge-density wave. For the sums over the Fermi surface, the phonons and their coupling were interpolated onto a much denser mesh.", "The 4f moments of Pr, which would break the pairs and could remove any transition, are left out.", "Our own script gets the gap at 0 K, which is Δ and not 2Δ, from the isotropic transition by Mitrović's fit, the coherence length from that gap, and the penetration depth from λ and the plasma energy, as means over directions for a crystal without defects.", "The remaining notes are on the crystal's structure and ground state.", "Pr is calculated as trivalent, with its 4f electrons held in the core, so their moment and levels are left out. Its PAW file is pslibrary's, regenerated with an added f projector that was set by agreement with VASP."], "caution": "Some of these results are doubtful; see the notes after them.", "structure": {"cell": {"a": 4.445, "b": 8.838, "c": 13.338}, "sites": [["Pr", "2a", 0, 0, 0], ["Pr", "4i", 0, 0, 0.2958], ["Zn", "2d", 0.5, 0, 0.5], ["Zn", "4h", 0, 0.1831, 0.5], ["Zn", "8l", 0, 0.2813, 0.1387], ["Zn", "8l", 0, 0.3588, 0.3439]], "relaxed_in": "r²SCAN", "starting_structure": "a calculated one from the Materials Project"}, "values": {"electron_phonon_coupling_lambda": 0.58, "lambda_by_the_element_that_moves": {"Pr": 0.17, "Zn": 0.41}, "three_lowest_branches_share_of_lambda_percent": 30, "most_strongly_coupled_share_of_the_zone_that_gives_half_of_lambda_percent": 46, "superconducting_temperature_without_4f_moments_K": 1.3, "superconducting_temperature_at_other_mu_star_without_4f_moments_K": {"0.10": 2.0, "0.16": 0.81}, "superconducting_temperature_anisotropic_without_4f_moments_K": 1.4, "superconducting_temperature_by_mcmillans_formula_without_4f_moments_K": 1.5, "superconducting_temperature_by_allen_and_dynes_formula_without_4f_moments_K": 1.6, "superconducting_gap_without_4f_moments_meV": 0.2, "gap_spread_without_4f_moments_percent": 32, "london_penetration_depth_without_4f_moments_nm": 74, "coherence_length_without_4f_moments_nm": 280, "sommerfeld_coefficient_with_phonon_enhancement_mJ_per_K2_per_mol_of_formula_units": 22, "states_of_both_spins_at_fermi_level_per_eV_per_atom": 0.41, "plasma_energy_eV": 3.3, "root_mean_square_fermi_speed_1e6_m_per_s": 0.44, "coupling_weighted_logarithmic_mean_phonon_energy_meV": 9.5, "coupling_weighted_root_mean_square_phonon_energy_meV": 12, "lambda_times_mean_square_phonon_energy_meV2": 87, "phonon_energy_below_which_half_of_lambda_lies_meV": 10, "highest_phonon_energy_meV": 28}, "ground_state": {"method": "r²SCAN", "program": "our DFT code", "energy_above_hull_meV_per_atom": 18, "magnetic_order_without_4f_moments": "none"}, "notes_on_the_results": {"notes": ["The density of states is averaged over much less than 0.1 eV, and a mean over that range differs from it.", "The anisotropic transition temperature is from equations that let the gap vary over the Fermi surface, and follow the density of states away from the Fermi level. At a quarter of that temperature, the middle 90% of the states at the Fermi level have gaps of 0.18 to 0.25 meV, a spread of 32% of their mean.", "With an eighth of the points on the mesh for the Fermi surface, λ comes out within 1%, and the transition within 0.1 K. The full mesh's density of states is within 3% of the converged one. The phonons' own mesh wasn't refined. The phonons were calculated directly at none of the wavevectors that would double the primitive cell, so an instability there could be missed."]}, "run_times": {"this_property": ["Our DFT code, r²SCAN single point (14 atoms, 45 k-points): 14 s on 4 vCPUs (Intel Xeon).", "Our DFT code, r²SCAN single point (14 atoms, 400 k-points): 16 s on 16 vCPUs (Intel Xeon).", "Our DFT code, r²SCAN relaxation (14 atoms, 144 k-points, 3 steps): 15 s on 16 vCPUs (Intel Xeon).", "Our DFT code, r²SCAN DFPT electron–phonon coupling with its ground state, Boltzmann resistivity and Eliashberg equations (14 atoms, 72 k-points, 9-point q-mesh, 1,944-point fine k- and q-mesh): 70 min on 60 vCPUs (Intel Xeon).", "Together these used 70 vCPU-hours."]}}